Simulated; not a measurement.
{"title": "On β-ZrF₄(100), one Zr atom takes 2 I in exchange for the surface's halide", "sort": "ligand exchange", "process": "A model of a step in thermal atomic layer etching. Materials and reagents are varied systematically, so this pair needn't be a known or workable etch.", "surface": "β-ZrF₄(100). The reacting atom is one of the top Zr atoms, chosen for its low coordination. It starts with 6 F as neighbours, of which 1 F is terminal.", "notation": "Each energy is that of its equation's right side less the left, so it's negative where energy is released. What isn't in square brackets is a gas.", "series": [{"series": "On fluorides and fluorinated surfaces, a metal atom takes 2 I in exchange for the surface's halide", "what_changes": "the surface", "here": "β-ZrF₄(100)"}, {"series": "On surfaces of ZrF₄, a metal atom takes 2 I in exchange for the surface's halide", "what_changes": "the face or the site", "here": "β-ZrF₄(100)"}, {"series": "On β-ZrF₄(100), one Zr atom takes 2 of an anionic ligand in exchange for the surface's halide", "what_changes": "the ligand", "here": "I"}, {"series": "On β-ZrF₄(100), one Zr atom takes one I after another", "what_changes": "their number", "here": 2}], "method": {"slab": "The slab was cut from the crystal, at r²SCAN+rVV10's lattice, as a stoichiometric and nonpolar one whose ending the learned potential PET-MAD chose. Both its sides were relaxed in r²SCAN+rVV10 before its lowest atoms were held. For this record DFT relaxed all but the 54 held atoms of the slab's 160 (Zr₃₂F₁₂₈), in a periodic cell of 12.59 by 12.59 Å at 75° (1.54 nm²) that is 32.5 Å high.", "dft": "Plane-wave PAW DFT in our DFT code, with a cutoff of 570 eV (around which the plane waves fade out), the Γ point alone, Gaussian smearing of 0.02 eV and a dipole correction. Each gas is one molecule in a box, at the same cutoff. Structures were converged on r²SCAN+rVV10's own forces, to 0.03 eV/Å unless a doubt says otherwise, by our optimiser, in which a learned potential only chooses the next point. Each energy is then a single point with a search for lower electronic states, magnetic ones included. The values in HSE06-D3(BJ), rev-vdW-DF2, RPBE and ωB97M-V are such single points on r²SCAN+rVV10's structures, and not those methods' own minima or saddles. RPBE has no dispersion term, so can put a state that dispersion binds, as it does a large adsorbed molecule, far too high.", "search": "Each changed surface was searched with the potential PET-MAD-S 1.6, learned from r²SCAN without spin, with D3(BJ) added, in 144 to 480 relaxations from random starts, short hot dynamics, ligands placed anew and hops of anions. Only forms in which every ligand is whole and bonded to the reacting atom, and no other metal atom has moved by over 1.6 Å, were counted. Those counts include a deeper search, from new starts and with more moves of anions, for the surface with 2 I on its Zr atom and 2 F fewer and the surface without its Zr atom and 4 F. The vacancy was also searched without the limit on moves, which gained 0.1 eV at most. Molecules' shapes and spins were searched with the learned potential OrbMol-v2. DFT relaxed the lowest one or few of each, and its own lowest is given. A lower form may exist.", "crystal": "The bulk crystal is ZrF₄ in the space group C2/c, relaxed in r²SCAN+rVV10, with a 3×3×4 mesh of k-points."}, "known_errors": ["This sort missed our check against the temperatures at which chlorosilanes and TiCl₄ begin to etch fluoride powders, which tests only an order. Over 17 cases, the energy of an atom's whole removal from one flat face in r²SCAN+rVV10 put 28 of 38 like pairs (74%) in the measured order, where the mark was 75% and chance gives 50%. Those cases rest on seven slabs, and no other ligand or sort of surface was tested.", "A search with twice the effort and another seed led DFT to a form of one of the changed surfaces over 0.1 eV lower in 11 of 46 repeated cases (by up to 1.33 eV). Those repeats were made without any deeper search. On halides, slabs with 1.5 to 2.1 times the atoms changed 12 cases' energies by 0.076 eV on average (2.1% of their mean size), and by at most 0.22. VASP, on the same structures and where it found the same total moments, changed 26 cases' energies by 0.035 eV on average (1.3% of their mean size), and by at most 0.18. A finer k-mesh changed 24 cases' energies by 0.007 eV on average (0.2% of their mean size), and by at most 0.08.", "With two or more ligands on the atom, one search alone can miss a far lower form. ", "Molecules and crystals passed our check of the changes between like cases, against measured or tabulated enthalpies, which include the vibrations that these energies lack. r²SCAN+rVV10's mean errors, with their shares of the enthalpies' mean size, were 0.17 eV (5%) for 19 sublimations of halides, 0.10 eV (9%) for 13 gaseous dimers and adducts, 0.31 eV (33%) for 9 gas reactions that each exchange two to four F for Cl (half of it from InF₃ alone) and 0.33 eV (35%) for 4 reactions that form gaseous acetylacetonates. In the first two groups its values mostly lie above the enthalpies. On r²SCAN+rVV10's structures the four shares were 4, 8, 50 and 52% in HSE06-D3(BJ); 11, 10, 39 and 46% in rev-vdW-DF2; 43, 42, 41 and 53% in RPBE; 4, 5, 35 and 24% in ωB97M-V.", "Energies are electronic ones, extrapolated to no smearing, with no zero-point, thermal or entropy terms and no spin–orbit coupling. They hold for this slab and coverage, and the slab's size wasn't varied for this case.", "These are differences between minima. No barrier was calculated, nor any decomposition of the ligands, and each gas is the one written molecule, though some would condense or form larger ones."], "values": [{"quantity": "energy to take up the last ligand from its acid", "definition": "[the surface with 1 I on its Zr atom and 1 F fewer] + HI → [the surface with 2 I on its Zr atom and 2 F fewer] + HF", "eV": {"r²SCAN+rVV10": 0.39, "HSE06-D3(BJ)": 0.24, "rev-vdW-DF2": 0.54, "RPBE": 1.03, "ωB97M-V": 0.37}, "agreement": "The 4 methods with dispersion agree on the sign, and span 0.30 eV, or 77% of r²SCAN+rVV10's value. RPBE, without dispersion, has the same sign as r²SCAN+rVV10."}, {"quantity": "energy for the atom to leave with its ligands", "definition": "[the surface with 2 I on its Zr atom and 2 F fewer] → [the surface without its Zr atom and 4 F] + ZrF₂I₂", "eV": {"r²SCAN+rVV10": 3.29, "HSE06-D3(BJ)": 3.08, "rev-vdW-DF2": 2.33, "RPBE": -0.25, "ωB97M-V": 3.4}, "agreement": "The 4 methods with dispersion agree on the sign, and span 1.07 eV, or 33% of r²SCAN+rVV10's value. RPBE, without dispersion, has the opposite sign to r²SCAN+rVV10."}, {"quantity": "energy for the atom to leave as its plain halide", "definition": "[the starting surface] → [the surface without its Zr atom and 4 F] + ZrF₄", "eV": {"r²SCAN+rVV10": 3.45, "HSE06-D3(BJ)": 3.1, "rev-vdW-DF2": 2.56, "RPBE": 0.65, "ωB97M-V": 3.49}, "agreement": "The 4 methods with dispersion agree on the sign, and span 0.93 eV, or 27% of r²SCAN+rVV10's value. RPBE, without dispersion, has the same sign as r²SCAN+rVV10."}, {"quantity": "energy of the whole removal from this site", "definition": "[the starting surface] + 2 HI → [the surface without its Zr atom and 4 F] + ZrF₂I₂ + 2 HF", "eV": {"r²SCAN+rVV10": 4.05, "HSE06-D3(BJ)": 3.54, "rev-vdW-DF2": 3.28, "RPBE": 1.37, "ωB97M-V": 4.2}, "agreement": "The 4 methods with dispersion agree on the sign, and span 0.92 eV, or 23% of r²SCAN+rVV10's value. RPBE, without dispersion, has the same sign as r²SCAN+rVV10."}, {"quantity": "energy of the whole removal from the bulk crystal", "definition": "[one Zr atom's share of the bulk crystal] + 2 HI → ZrF₂I₂ + 2 HF", "eV": {"r²SCAN+rVV10": 3.19, "HSE06-D3(BJ)": 2.73, "rev-vdW-DF2": 2.61, "RPBE": 1.09, "ωB97M-V": 3.33}, "agreement": "The 4 methods with dispersion agree on the sign, and span 0.72 eV, or 23% of r²SCAN+rVV10's value. RPBE, without dispersion, has the same sign as r²SCAN+rVV10."}, {"quantity": "energy to take up the last ligand from another reagent", "definition": "[the surface with 1 I on its Zr atom and 1 F fewer] + SiI₄ → [the surface with 2 I on its Zr atom and 2 F fewer] + SiFI₃", "eV": {"r²SCAN+rVV10": -0.18, "HSE06-D3(BJ)": -0.13, "rev-vdW-DF2": 0.04, "RPBE": 0.54, "ωB97M-V": -0.2}, "agreement": "The 4 methods with dispersion disagree on the sign, and span 0.24 eV, or 133% of r²SCAN+rVV10's value. RPBE, without dispersion, has the opposite sign to r²SCAN+rVV10."}, {"quantity": "energy of the whole removal from this site by that reagent", "definition": "[the starting surface] + 2 SiI₄ → [the surface without its Zr atom and 4 F] + ZrF₂I₂ + 2 SiFI₃", "eV": {"r²SCAN+rVV10": 2.91, "HSE06-D3(BJ)": 2.8, "rev-vdW-DF2": 2.28, "RPBE": 0.4, "ωB97M-V": 3.05}, "agreement": "The 4 methods with dispersion agree on the sign, and span 0.77 eV, or 26% of r²SCAN+rVV10's value. RPBE, without dispersion, has the same sign as r²SCAN+rVV10."}], "notes": ["In the search for the surface with 2 I on its Zr atom and 2 F fewer, the learned potential met a form 0.50 eV below its own lowest, in which a ligand broke up or bonded to another atom than a metal's, and which DFT didn't calculate. That potential is unreliable where electrons pass to such a metal: it put a hydride on ZrF₄ 2.2 eV lower with its H moved to an F, which in r²SCAN+rVV10 is 2.7 eV higher.", "With 2 I, a form with a ligand on a neighbouring atom may lie lower."], "states": {"about": "All of these are r²SCAN+rVV10's, unless a key names another method. An atom's number is its place in the cell, and a bonded neighbour is any atom within about 1.3 times the sum of the covalent radii. A slab's gap and edges are those of the whole thin slab at its k-points, surface states and underside included, so they aren't the material's own. Where a molecule has no bound empty level, its LUMO is a state of its box. The dipole is the whole cell's, and is positive where its positive end is on top. Numbers differ from state to state. Positions are those of the reacting atom, its ligands and their bonded neighbours, or of the atoms around a vacancy, with the vacuum along +z.", "each": [{"state": "the starting surface", "formula": "Zr₃₂F₁₂₈", "bonded_neighbours_Å": {"Zr25": "F143 1.87, F133 2.02, F110 2.03, F119 2.04, F124 2.05, F116 2.12"}, "bonds_that_tie_it_to_the_surface_Å": {"Zr25": [2.02, 2.03, 2.04, 2.05, 2.12]}, "bader_charges_e": {"Zr25": 2.88}, "gap_eV": {"r²SCAN+rVV10": 5.56, "HSE06-D3(BJ)": 7.06}, "band_edges_from_the_vacuum_eV": {"r²SCAN+rVV10": {"highest_filled": -10.82, "lowest_empty": -5.26}, "HSE06-D3(BJ)": {"highest_filled": -11.98, "lowest_empty": -4.92}}, "dipole_e_Å": 0.01, "positions_Å": "Zr25 15.18 11.83 17.91; F110 17.09 11.22 18.23; F116 15.98 12.85 16.23; F119 13.26 11.81 17.20; F124 15.23 10.32 16.52; F133 14.82 13.74 18.44; F143 14.66 11.03 19.52"}, {"state": "the surface with 1 I on its Zr atom and 1 F fewer", "formula": "Zr₃₂IF₁₂₇", "other_starts_relaxed_by_dft_lie_higher_by_eV": [0.0, 0.0, 0.31], "bonded_neighbours_Å": {"Zr25": "F133 2.02, F110 2.04, F119 2.04, F124 2.05, F116 2.12, I160 2.70"}, "bonds_that_tie_it_to_the_surface_Å": {"Zr25": [2.02, 2.04, 2.04, 2.05, 2.12]}, "ligands'_bonds_to_metal_atoms_Å": ["I: I160–Zr25 2.70"], "rise_from_its_starting_place_Å": 0.01, "bader_charges_e": {"Zr25": 2.7, "I160": -0.44}, "gap_eV": {"r²SCAN+rVV10": 2.66, "HSE06-D3(BJ)": 3.46}, "dipole_e_Å": 0.12}, {"state": "the surface with 2 I on its Zr atom and 2 F fewer", "formula": "Zr₃₂I₂F₁₂₆", "other_starts_relaxed_by_dft_lie_higher_by_eV": [0.31, 0.31], "bonded_neighbours_Å": {"Zr25": "F110 2.08, F119 2.08, F116 2.11, F124 2.12, F132 2.14, I160 2.70, I159 3.11"}, "bonds_that_tie_it_to_the_surface_Å": {"Zr25": [2.08, 2.08, 2.11, 2.12, 2.14]}, "ligands'_bonds_to_metal_atoms_Å": ["I: I159–Zr24 3.06, I159–Zr25 3.11", "I: I160–Zr25 2.70"], "rise_from_its_starting_place_Å": 0.0, "bader_charges_e": {"Zr25": 2.63, "I159": -0.53, "I160": -0.44, "sum over the ligands": -0.97}, "gap_eV": {"r²SCAN+rVV10": 2.41, "HSE06-D3(BJ)": 3.2}, "band_edges_from_the_vacuum_eV": {"r²SCAN+rVV10": {"highest_filled": -7.54, "lowest_empty": -5.13}, "HSE06-D3(BJ)": {"highest_filled": -7.97, "lowest_empty": -4.77}}, "dipole_e_Å": 0.13, "positions_Å": "Zr24 13.94 15.71 17.92; Zr25 15.16 11.96 17.91; F110 17.07 11.19 18.17; F116 15.92 12.92 16.19; F119 13.28 11.45 17.16; F124 15.36 10.37 16.52; F132 13.84 13.64 17.85; I159 16.48 14.49 19.13; I160 14.48 10.92 20.31"}, {"state": "HI", "formula": "HI", "bonded_neighbours_Å": {"H1": "I2 1.61"}, "bader_charges_e": {"H1": -0.06, "I2": 0.06}}, {"state": "HF", "formula": "HF", "bonded_neighbours_Å": {"H1": "F2 0.92"}, "bader_charges_e": {"H1": 0.72, "F2": -0.72}}, {"state": "the surface without its Zr atom and 4 F", "formula": "Zr₃₁F₁₂₄", "other_starts_relaxed_by_dft_lie_higher_by_eV": [0.0, 0.06, 0.11, 0.2], "bonded_neighbours_Å": {"F121": "Zr27 1.91", "F129": "Zr24 1.89", "F109": "Zr21 1.89", "Zr24": "F139 1.89, F129 1.89, F114 2.02, F115 2.12, F140 2.15, F120 2.17", "Zr21": "F109 1.89, F137 1.89, F138 2.05, F110 2.08, F112 2.13, F124 2.15", "Zr23": "F144 1.86, F111 2.04, F113 2.07, F116 2.07, F132 2.08, F123 2.09", "Zr26": "F89 2.03, F69 2.04, F120 2.05, F91 2.05, F67 2.09, F131 2.10, F128 2.11", "F116": "Zr23 2.07, Zr7 2.21"}, "gap_eV": {"r²SCAN+rVV10": 5.34, "HSE06-D3(BJ)": 6.87}, "dipole_e_Å": -0.05, "positions_Å": "Zr21 18.72 9.60 18.00; Zr23 11.12 11.19 16.97; Zr24 13.94 15.61 17.89; Zr26 16.74 14.57 15.05; F109 17.22 10.01 19.06; F116 12.07 10.85 15.17; F121 15.20 10.43 16.27; F129 13.27 13.93 18.42"}, {"state": "ZrF₂I₂", "formula": "ZrI₂F₂", "bonded_neighbours_Å": {"Zr1": "F3 1.88, F2 1.88, I5 2.71, I4 2.71"}, "bader_charges_e": {"Zr1": 2.39, "F2": -0.67, "F3": -0.67, "I4": -0.53, "I5": -0.53}, "homo_lumo_gap_eV": {"r²SCAN+rVV10": 4.06, "HSE06-D3(BJ)": 4.7}, "positions_Å": "Zr1 7.90 7.71 8.03; F2 8.70 6.92 9.54; F3 6.97 6.37 7.09; I4 6.16 9.62 8.82; I5 9.82 8.76 6.44"}, {"state": "ZrF₄", "formula": "ZrF₄", "bonded_neighbours_Å": {"Zr1": "F5 1.90, F3 1.90, F2 1.90, F4 1.90"}, "bader_charges_e": {"Zr1": 2.75, "F5": -0.69}}, {"state": "SiI₄", "formula": "SiI₄", "bonded_neighbours_Å": {"Si1": "I5 2.44, I3 2.44, I2 2.44, I4 2.44"}, "bader_charges_e": {"Si1": 2.04, "I5": -0.51}}, {"state": "SiFI₃", "formula": "SiI₃F", "bonded_neighbours_Å": {"Si1": "F2 1.58, I5 2.42, I3 2.42, I4 2.42"}, "bader_charges_e": {"Si1": 2.5, "F2": -0.87, "I5": -0.54}}]}, "run_times": ["r²SCAN+rVV10 relaxation in our DFT code, with the learned potential PET-MAD choosing the steps, 18 runs (155 to 160 atoms): 52 to 301 s each on 16 vCPUs (AMD EPYC, Intel Xeon).", "r²SCAN+rVV10 single point in our DFT code, with a search for lower electronic states, 18 runs (155 to 160 atoms): 105 to 259 s each on 16 vCPUs (AMD EPYC, Intel Xeon).", "search for low forms with the learned potential PET-MAD and D3(BJ), 5 runs (155 to 160 atoms): 1,216 to 3,427 s each on 16 vCPUs (AMD EPYC, Intel Xeon).", "search for low forms with the learned potential PET-MAD and D3(BJ), 3 runs (155 to 160 atoms): 2,904 to 3,748 s each on 32 vCPUs (AMD EPYC).", "rev-vdW-DF2 single point in our DFT code, with a search for lower electronic states, 5 runs (155 to 160 atoms): 51 to 174 s each on 16 vCPUs (AMD EPYC, AMD EPYC 9755, Intel Xeon).", "RPBE single point in our DFT code, with a search for lower electronic states, 5 runs (155 to 160 atoms): 42 to 177 s each on 16 vCPUs (AMD EPYC, Intel Xeon).", "HSE06-D3(BJ) single point in our DFT code, with a search for lower electronic states, 2 runs (155 to 160 atoms): 21 to 23 s each on one H200.", "ωB97M-V single point in our DFT code, with a search for lower electronic states (160 atoms): 59 s on one H200.", "HSE06-D3(BJ) single point in our DFT code, with a search for lower electronic states, 2 runs (160 atoms): 680 to 804 s each on 16 vCPUs (AMD EPYC, Intel Xeon).", "ωB97M-V single point in our DFT code, with a search for lower electronic states, 2 runs (160 atoms): 2,121 to 2,698 s each on 16 vCPUs (AMD EPYC).", "search for a molecule's low forms with the learned potential OrbMol-v2, 6 runs (2 to 5 atoms): 9 to 18 s each on 8 vCPUs (AMD EPYC, Intel Xeon).", "r²SCAN+rVV10 relaxation of a molecule in our DFT code, with the learned potential OrbMol-v2 choosing the steps, 6 runs (2 to 5 atoms): 12 to 18 s each on 16 vCPUs (AMD EPYC).", "r²SCAN+rVV10 single point of a molecule in our DFT code, with a search for lower electronic states, 6 runs (2 to 5 atoms): 32 to 137 s each on 8 vCPUs (AMD EPYC, Intel Xeon).", "rev-vdW-DF2 single point of a molecule in our DFT code, with a search for lower electronic states, 6 runs (2 to 5 atoms): 18 to 52 s each on 8 vCPUs (AMD EPYC, AMD EPYC 9755).", "RPBE single point of a molecule in our DFT code, with a search for lower electronic states, 6 runs (2 to 5 atoms): 9 to 46 s each on 8 vCPUs (AMD EPYC, Intel Xeon).", "HSE06-D3(BJ) single point of a molecule in our DFT code, with a search for lower electronic states, 2 runs (2 atoms): 19 to 23 s each on 8 vCPUs (AMD EPYC).", "ωB97M-V single point of a molecule in our DFT code, with a search for lower electronic states, 2 runs (2 atoms): 66 to 90 s each on 8 vCPUs (AMD EPYC).", "HSE06-D3(BJ) single point in our DFT code, with a search for lower electronic states (155 atoms): 22 s on one H100.", "ωB97M-V single point in our DFT code, with a search for lower electronic states, 2 runs (155 atoms): 62 to 63 s each on one H100.", "HSE06-D3(BJ) single point of a molecule in our DFT code, with a search for lower electronic states (5 atoms): 74 s on 16 vCPUs (Intel Xeon).", "ωB97M-V single point of a molecule in our DFT code, with a search for lower electronic states (5 atoms): 69 s on 16 vCPUs (AMD EPYC).", "HSE06-D3(BJ) single point of a molecule in our DFT code, with a search for lower electronic states, 3 runs (5 atoms): 11 to 17 s each on one H200.", "ωB97M-V single point of a molecule in our DFT code, with a search for lower electronic states, 3 runs (5 atoms): 14 to 20 s each on one H200.", "r²SCAN+rVV10 single point of the bulk crystal in our DFT code, with a search for lower electronic states (30 atoms): 18 s on 16 vCPUs (AMD EPYC).", "rev-vdW-DF2 single point of the bulk crystal in our DFT code, with a search for lower electronic states (30 atoms): 11 s on 16 vCPUs (AMD EPYC).", "RPBE single point of the bulk crystal in our DFT code, with a search for lower electronic states (30 atoms): 10 s on 16 vCPUs (AMD EPYC).", "HSE06-D3(BJ) single point of the bulk crystal in our DFT code, with a search for lower electronic states (30 atoms): 23 s on one H200.", "ωB97M-V single point of the bulk crystal in our DFT code, with a search for lower electronic states (30 atoms): 36 s on one H200."]}